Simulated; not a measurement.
{"formula": "Cu3TaTe2S2", "space_group": "Cmm2", "property": "band gap", "method": {"name": "HSE06, without phonons or spin–orbit coupling, but for the values that name the coupling", "program": "dft", "known_error": "In our tests on nine compounds of Cu with an early transition metal, HSE06 was usually too wide, by 0.3 eV on average, and in two such oxides of Ag it was within 0.25."}, "notes": ["The change that spin–orbit coupling makes to the gap is from HSE06 made self-consistent with it.", "Coordinates of k are in the reciprocal axes of the conventional cell."], "structure": {"cell": {"a": 7.975, "b": 8.298, "c": 5.691}, "sites": [["Cu", "2a", 0, 0, 0], ["Cu", "4c", 0.25, 0.25, 0.4702], ["Ta", "2a", 0, 0, 0.4893], ["Te", "4d", 0.2724, 0, 0.7524], ["S", "4e", 0, 0.2257, 0.2532]], "relaxed_in": "r²SCAN", "starting_structure": "a calculated one, made by putting other elements into a structure from the Materials Project or the Crystallography Open Database and relaxing it with the learned potential PET-OMat"}, "values": {"band_gap_eV": 1.94, "gap_type": "indirect", "valence_top_at": "zone-boundary point k = (0, 1, 0.5)", "conduction_bottom_at": "zone-boundary point k = (0, 0, 0.5)", "least_direct_gap_eV": 2.46, "least_direct_gap_at": "zone-boundary point k = (0, 0, 0.5)", "band_gap_with_spin_orbit_eV": 1.86, "least_direct_gap_with_spin_orbit_eV": 2.45}, "ground_state": {"method": "r²SCAN", "program": "dft", "energy_above_hull_meV_per_atom": 5, "band_gap_eV": 1.4, "band_gap_with_spin_orbit_eV": 1.34, "magnetic_order": "none"}, "run_times": {"this_property": ["HSE06 single point with band energies, 2 runs (8 atoms): 11 s (3×3×3 k-mesh, bands at 2 k-points) and 32 s (108 k-points, bands at 6 k-points) on 16 vCPUs (AMD EPYC).", "HSE06+SOC single point with band energies (8 atoms, 3×3×3 k-mesh, bands at 2 k-points): 80 s on 16 vCPUs (AMD EPYC).", "Together these used 33 vCPU-minutes."]}}